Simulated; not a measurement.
{"formula": "Li2PdTeO6", "space_group": "R3", "property": "refractive index and optical absorption", "method": {"name": "r²SCAN by independent particles, moved to HSE06's gap, without excitons, local fields, phonons or spin–orbit coupling", "program": "dft", "known_error": "In our tests on 54 crystals with direct gaps over 1.2 eV, it missed the refractive index measured below the gap by 3% on average, while Abbe numbers were about a quarter too high, and absorption near the edge was often only half the measured."}, "notes": ["If p, d or f levels of Te form a band edge, spin–orbit coupling mixes them, which can brighten a weak or forbidden transition, though not one that parity forbids.", "If this gap lies between the filled and the empty d levels of Pd, excitations within that shell can absorb light far below it.", "The onsets share the error of HSE06's gap. We have no test on such crystals, and in our tests on nine compounds of Pd, Pt or Ir without moments, none an oxide, fluoride or chloride, HSE06 missed the measured gap by 0.3 eV on average, either way.", "Coordinates of k are in the reciprocal axes of the conventional cell.", "The remaining notes are on the crystal's structure and ground state.", "In our tests on compounds of Rh, Ir, Pd, Pt or Au with oxygen or a halogen, the gap in r²SCAN was typically 30 to 50% narrower than HSE06's, which may itself be too wide."], "values": {"refractive_index_at_long_wavelengths": 2.18, "electronic_permittivity": 4.74, "refractive_index_at_589_nm": 2.28, "refractive_index_at_589_nm_by_polarisation": {"across c": 2.36, "along c": 2.1}, "birefringence_at_long_wavelengths": 0.217, "birefringence_at_589_nm": 0.26, "abbe_number": 15, "onset_of_direct_absorption_at_1_per_μm_eV": 3.7, "onset_above_band_gap_eV": 0.01, "onset_of_direct_absorption_at_10_per_μm_eV": 3.9, "direct_absorption_at_589_nm_per_μm": 0, "efficiency_of_an_ideal_solar_cell_0.5_μm_thick_by_direct_absorption_percent": 0.6}, "structure": {"cell": {"a": 5.124, "c": 14.273}, "sites": [["Li", "3a", 0, 0, 0], ["Li", "3a", 0, 0, 0.2597], ["Pd", "3a", 0, 0, 0.4658], ["Te", "3a", 0, 0, 0.79], ["O", "9b", 0.0013, 0.6385, 0.0517], ["O", "9b", 0.0371, 0.3531, 0.5373]], "relaxed_in": "r²SCAN", "starting_structure": "a calculated one, made by putting other elements into a structure from the Materials Project or the Crystallography Open Database and relaxing it with the learned potential PET-OMat"}, "ground_state": {"method": "r²SCAN", "program": "dft", "energy_above_hull_meV_per_atom": 0, "magnetic_order": "none"}, "notes_on_the_results": {"notes": ["Every transition is moved up by 1.35 eV, which makes the least direct gap 3.69 eV, as in HSE06. That is also its band gap.", "The transition across r²SCAN's least direct gap, at a point near k = (0.51, −0.23, 0.72), is weak: its Kane energy 2|p|²/m is 0.05 eV, as a mean over polarisations (0.04 across c and 0.06 along c). The first transition at that point whose mean Kane energy is 1 eV or more lies 2.67 eV higher.", "The polarisations' onsets lie close together: their spread, from where one reaches 1 per μm to where all do, is 0.01 eV.", "Up to 11 eV, the mean ε₂, smoothed by 0.1 eV, has 5 peaks, of which the lowest in energy and the most prominent are 4.4 at 4.2 eV, 5.8 at 5.1 eV, 7.6 at 5.9 eV and 2.3 at 7.7 eV."]}, "run_times": {"this_property": ["HSE06 single point with band energies (10 atoms, 98 k-points, bands at 5 k-points): 23 s on 16 vCPUs (AMD EPYC).", "r²SCAN single point with independent-particle optics (10 atoms, 196 k-points, 70 bands, k·p interpolation between the k-points): 36 s on 4 vCPUs (AMD EPYC).", "r²SCAN single point with independent-particle optics (10 atoms, 196 k-points, 1 k-point for the optics, 19 empty bands): 13 s on 4 vCPUs (AMD EPYC).", "Together these used 9.4 vCPU-minutes."]}}